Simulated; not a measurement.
{"material": "amorphous SiO₂/largely crystalline HfO₂ with an oxide layer of 50% Ga and 50% Y", "family": "dipole layers between amorphous silica and largely crystalline hafnia", "design": {"dopant": "Ga", "codopant": "Y", "share": 50}, "added_cations_1e14_per_cm2": {"Ga": 3.63, "Y": 3.63}, "method": "Learned potentials made this structure. NEP89 quenched the two films, and PET-MAD relaxed them, and then, with every mass set to 25 u, melted the middle of the stack at 5000 K, held it at 3200 K for 4.5 ps, cooled it to 1400 K in 9 ps and then to 100 K, and relaxed it. r²SCAN at 500 eV (PAW, Γ point, dipole correction) then relaxed it for up to 12 steps, towards 0.12 eV/Å. Atoms tagged 0 stayed where the potentials put them, and those tagged 2 moved as one body. The undoped stacks' and crystalline oxides' values were calculated beforehand in the DFT code, with the same PAW files. A threshold shift is the vacuum step of a blank, which is the same stack with a layer of HfO₂, less this stack's.", "check_against_measurements": "This method missed its check: for six elements, differences between mean shifts were 0.32 V off, where 0.25 was allowed and predicting no change gives 0.44. That supports a large change's direction, and not its size. The other quantities are unchecked. No measured shift was compared for Ga. Measured with Y alone, in other stacks: −0.14 V for 0.1 nm of its oxide, and −0.22 V for 0.7 nm (Zheng et al., IEEE Transactions on Electron Devices, 2022).", "limits": "There is no silicon channel, gate metal or fixed charge, and the layer was put at the interface by hand. The potentials have no explicit long-range electrostatics. PET-MAD's energies favour large dipoles more than r²SCAN's do, so it probably exaggerates differences between layers. The slab's free faces can set its gap. The melt's height is fixed by an assumed volume for each oxide, which the added thickness mostly repeats.", "note": "This is one small glass. Its step scatters from glass to glass by 0.6 to 1.2 V, depending on the layer, so only the mean of many is a prediction. A state's shares are as the DFT code divides it among the atoms, and another division would give other shares.", "zero_of_the_shifts": "The blank only adds HfO₂ to HfO₂, which should shift nothing, yet its vacuum step lies 0.26 ± 0.05 V from that of the stack with no layer, for an unknown cause. So the zero of these shifts is unsure by about that much, and those from the blank were mostly more negative than the measured ones. This layer's mean shift is negative from the blank and positive from the stack with no layer, so the calculation doesn't show which way it moves a threshold.", "threshold_shift_of_all_cells_V": {"mean": -0.249, "standard_error": 0.071, "cells": 126, "mean_from_the_stack_with_no_layer": 0.009}, "r2SCAN": {"vacuum_step_hafnia_less_silica_eV": -0.636, "slab_gap_eV": 4.074, "highest_filled_state_shares": {"Si": 0.0, "O": 0.93, "Hf": 0.06, "Y": 0.01, "Ga": 0.0}, "lowest_empty_state_shares": {"Si": 0.01, "O": 0.42, "Hf": 0.48, "Y": 0.06, "Ga": 0.03}, "threshold_shift_V": -0.908, "largest_force_left_eV_per_angstrom": 0.083, "dopants": {"Ga": {"effective_coordination_number": 3.83, "oxygen_bond_angstrom": 1.843, "share_of_its_oxygens_on_Si": 0.21, "share_of_its_oxygens_on_Hf": 0.64}, "Y": {"effective_coordination_number": 5.24, "oxygen_bond_angstrom": 2.259, "share_of_its_oxygens_on_Si": 0.36, "share_of_its_oxygens_on_Hf": 0.68}}, "Si_O_Si_bridges": 44, "oxygens_on_one_Si": 8, "O_O_bonds": 0}, "structure_from_the_learned_potentials": {"cell_angstrom": [10.5, 10.5, 29.0], "elements": "Si O Si Si Si O O O O Si O O Si O O O O O Si O O Si O O Si Si O Si O Si O O O O Si O O Si O Si O O O Si Si O Si Si Si O Si O O O Si O O O O O O O O Si O O O O O Si O O Hf O Hf O O O O O O Hf O O O Hf Hf O Hf O O Hf Hf Hf O O Hf O Hf O O Hf Hf Hf O Hf O O O Hf O O Hf Hf Hf O O O O O O Hf O O Hf O O O O O O O O O O Hf O O Hf Hf O O O O Y O Ga O O O O O Y O O Y O Ga Ga O Ga O Y O", "tags": "00001001110001000001110011011001110110111000011011000011100110111100100022121212221221212222211121112112212222112212212112211122222111111211111111111111111111111111", "positions_angstrom": [[8.664, 9.329, 6.308], [10.185, 8.838, 6.247], [7.684, 6.596, 6.161], [7.259, 2.282, 8.587], [9.125, 8.598, 11.192], [2.057, 10.131, 6.229], [5.978, 1.662, 7.793], [2.527, 6.041, 11.511], [4.958, 7.069, 12.163], [2.773, 2.384, 9.153], [9.453, 3.037, 5.314], [3.985, 9.291, 7.704], [4.941, 5.082, 6.334], [0.018, 0.303, 9.495], [10.035, 4.465, 7.563], [1.264, 8.725, 8.293], [8.048, 9.364, 7.828], [1.68, 3.224, 8.36], [7.469, 8.053, 8.627], [3.858, 9.451, 12.827], [3.669, 7.329, 9.689], [3.763, 10.221, 11.286], [6.226, 5.941, 5.818], [8.746, 0.332, 5.698], [5.222, 4.318, 9.234], [4.03, 6.454, 11.02], [8.416, 2.32, 7.472], [9.325, 0.924, 10.452], [4.18, 3.103, 9.296], [5.539, 1.998, 6.247], [4.389, 0.881, 5.977], [0.67, 6.391, 13.451], [0.109, 8.399, 10.562], [7.931, 1.382, 9.76], [3.386, 0.126, 7.018], [2.043, 2.444, 10.653], [0.422, 4.589, 10.049], [2.026, 5.938, 6.182], [8.958, 10.208, 11.476], [3.158, 10.078, 14.284], [6.731, 3.7, 9.194], [6.88, 1.986, 5.324], [7.811, 8.13, 5.56], [4.512, 8.522, 9.005], [0.859, 4.606, 8.477], [9.949, 2.279, 11.142], [0.68, 3.306, 11.032], [1.22, 8.806, 6.671], [1.805, 5.455, 12.835], [4.907, 5.147, 10.576], [9.922, 4.499, 5.934], [8.8, 5.603, 5.539], [1.813, 5.718, 7.782], [5.887, 7.891, 8.487], [9.599, 6.776, 13.713], [1.171, 3.948, 12.455], [2.708, 1.063, 13.934], [4.932, 5.23, 7.938], [3.539, 5.602, 5.716], [2.282, 9.901, 10.609], [4.164, 1.229, 11.537], [0.9, 5.006, 5.418], [4.814, 9.54, 10.251], [0.978, 9.47, 9.716], [7.983, 8.101, 10.147], [9.045, 7.668, 12.482], [4.967, 3.49, 6.023], [1.839, 7.519, 5.928], [7.351, 2.025, 16.41], [8.409, 1.913, 5.9], [7.998, 6.759, 7.775], [3.024, 1.074, 8.262], [6.2, 5.235, 22.16], [7.312, 3.485, 21.87], [10.116, 10.25, 19.432], [10.033, 10.482, 21.672], [1.013, 6.856, 17.854], [7.642, 1.736, 23.684], [2.964, 1.977, 16.522], [4.834, 1.732, 23.636], [10.032, 3.478, 21.668], [3.536, 10.482, 23.259], [3.198, 1.96, 19.325], [2.064, 10.481, 21.867], [7.313, 10.487, 21.87], [7.614, 8.488, 18.737], [0.948, 1.732, 22.149], [5.912, 5.218, 19.95], [0.95, 8.732, 22.152], [2.392, 8.733, 23.681], [2.391, 1.735, 23.675], [8.788, 3.482, 23.257], [0.95, 5.231, 22.15], [10.076, 3.456, 19.411], [8.096, 0.14, 18.906], [7.085, 8.862, 16.69], [6.201, 8.736, 22.158], [4.864, 7.354, 15.073], [10.205, 7.158, 19.507], [5.585, 3.364, 17.97], [4.784, 10.485, 21.676], [4.69, 6.928, 19.513], [5.096, 8.691, 16.664], [8.787, 10.484, 23.259], [7.644, 5.233, 23.686], [4.528, 5.245, 15.203], [10.086, 1.733, 23.628], [4.834, 5.234, 23.634], [2.062, 6.982, 21.868], [6.198, 1.735, 22.159], [5.912, 8.664, 20.002], [1.141, 3.775, 18.094], [3.536, 6.981, 23.26], [3.534, 3.482, 23.259], [7.06, 1.728, 18.437], [10.031, 6.981, 21.668], [4.834, 8.732, 23.631], [5.791, 1.775, 20.051], [2.391, 5.232, 23.68], [0.906, 8.738, 20.091], [5.444, 0.281, 17.741], [8.79, 6.982, 23.26], [7.644, 8.738, 23.685], [1.282, 10.318, 18.005], [4.467, 3.508, 19.611], [5.928, 6.925, 17.923], [4.783, 6.983, 21.675], [10.086, 5.23, 23.625], [4.783, 3.482, 21.676], [2.063, 3.484, 21.863], [10.086, 8.728, 23.628], [8.719, 5.449, 13.881], [8.846, 8.686, 20.271], [3.37, 5.317, 19.357], [3.344, 5.275, 16.652], [8.229, 4.144, 15.273], [0.35, 5.243, 20.032], [7.312, 6.986, 21.875], [1.687, 1.785, 17.908], [7.102, 5.087, 18.028], [9.613, 8.689, 18.016], [3.89, 8.456, 18.301], [2.147, 9.067, 14.946], [6.92, 9.067, 13.799], [4.966, 1.768, 15.995], [6.418, 4.965, 16.004], [2.052, 5.372, 17.954], [9.992, 1.785, 17.761], [4.512, 10.121, 15.264], [0.511, 1.719, 20.01], [3.016, 5.017, 13.787], [9.447, 2.704, 14.847], [4.242, 10.464, 19.508], [8.071, 3.406, 19.104], [9.499, 7.696, 15.049], [3.376, 2.718, 12.878], [4.873, 3.314, 14.424], [9.201, 1.442, 16.101], [5.383, 8.24, 13.454], [8.822, 4.735, 16.991], [8.145, 9.038, 15.132], [9.462, 10.225, 15.603], [0.651, 8.695, 16.469], [8.302, 6.524, 18.903]]}, "structure_after_r2SCAN": {"cell_angstrom": [10.5, 10.5, 29.0], "elements": "Si O Si Si Si O O O O Si O O Si O O O O O Si O O Si O O Si Si O Si O Si O O O O Si O O Si O Si O O O Si Si O Si Si Si O Si O O O Si O O O O O O O O Si O O O O O Si O O Hf O Hf O O O O O O Hf O O O Hf Hf O Hf O O Hf Hf Hf O O Hf O Hf O O Hf Hf Hf O Hf O O O Hf O O Hf Hf Hf O O O O O O Hf O O Hf O O O O O O O O O O Hf O O Hf Hf O O O O Y O Ga O O O O O Y O O Y O Ga Ga O Ga O Y O", "tags": "00001001110001000001110011011001110110111000011011000011100110111100100022121212221221212222211121112112212222112212212112211122222111111211111111111111111111111111", "positions_angstrom": [[8.664, 9.329, 6.308], [10.185, 8.838, 6.247], [7.684, 6.596, 6.161], [7.259, 2.282, 8.587], [9.09, 8.58, 11.198], [2.057, 10.131, 6.229], [5.978, 1.662, 7.793], [2.396, 6.042, 11.421], [4.825, 7.044, 12.127], [2.762, 2.374, 9.158], [9.453, 3.037, 5.314], [3.985, 9.291, 7.704], [4.941, 5.082, 6.334], [-0.044, 0.272, 9.473], [10.035, 4.465, 7.563], [1.264, 8.725, 8.293], [8.048, 9.364, 7.828], [1.68, 3.224, 8.36], [7.469, 8.053, 8.627], [3.698, 9.411, 12.764], [3.633, 7.326, 9.638], [3.702, 10.215, 11.26], [6.226, 5.941, 5.818], [8.746, 0.332, 5.698], [5.199, 4.308, 9.233], [3.923, 6.436, 10.975], [8.416, 2.32, 7.472], [9.28, 0.888, 10.447], [4.174, 3.079, 9.284], [5.539, 1.998, 6.247], [4.389, 0.881, 5.977], [0.537, 6.346, 13.416], [0.074, 8.386, 10.565], [7.893, 1.358, 9.752], [3.386, 0.126, 7.018], [1.991, 2.431, 10.633], [0.371, 4.57, 10.027], [2.026, 5.938, 6.182], [8.921, 10.186, 11.483], [2.919, 10.03, 14.184], [6.716, 3.697, 9.198], [6.88, 1.986, 5.324], [7.811, 8.13, 5.56], [4.512, 8.522, 9.005], [0.859, 4.606, 8.477], [9.9, 2.247, 11.12], [0.615, 3.282, 11.002], [1.22, 8.806, 6.671], [1.688, 5.458, 12.76], [4.817, 5.129, 10.559], [9.922, 4.499, 5.934], [8.8, 5.603, 5.539], [1.813, 5.718, 7.782], [5.887, 7.891, 8.487], [9.456, 6.704, 13.682], [1.078, 3.935, 12.418], [2.535, 1.024, 13.788], [4.932, 5.23, 7.938], [3.539, 5.602, 5.716], [2.234, 9.917, 10.565], [4.108, 1.22, 11.503], [0.9, 5.006, 5.418], [4.781, 9.528, 10.256], [0.933, 9.456, 9.708], [7.961, 8.095, 10.141], [8.958, 7.624, 12.454], [4.967, 3.49, 6.023], [1.839, 7.519, 5.928], [7.056, 1.921, 16.298], [8.409, 1.913, 5.9], [7.998, 6.759, 7.775], [3.024, 1.074, 8.262], [5.832, 5.126, 22.029], [6.943, 3.376, 21.738], [9.8, 10.157, 19.323], [9.665, 10.373, 21.541], [0.715, 6.763, 17.731], [7.274, 1.627, 23.552], [2.627, 1.871, 16.371], [4.465, 1.623, 23.504], [9.664, 3.369, 21.537], [3.167, 10.373, 23.128], [2.875, 1.864, 19.179], [1.695, 10.372, 21.736], [6.945, 10.378, 21.739], [7.306, 8.412, 18.65], [0.58, 1.623, 22.018], [5.574, 5.107, 19.807], [0.582, 8.623, 22.02], [2.023, 8.624, 23.55], [2.022, 1.626, 23.544], [8.42, 3.373, 23.126], [0.582, 5.122, 22.019], [9.736, 3.359, 19.248], [7.792, 0.054, 18.807], [6.826, 8.764, 16.592], [5.832, 8.627, 22.027], [4.631, 7.32, 15.003], [9.892, 7.051, 19.374], [5.246, 3.228, 17.815], [4.416, 10.376, 21.544], [4.348, 6.828, 19.383], [4.829, 8.644, 16.616], [8.419, 10.375, 23.127], [7.276, 5.124, 23.555], [4.323, 5.223, 15.165], [9.717, 1.624, 23.497], [4.466, 5.125, 23.503], [1.694, 6.873, 21.737], [5.829, 1.626, 22.028], [5.575, 8.561, 19.88], [0.835, 3.683, 17.944], [3.168, 6.872, 23.129], [3.165, 3.373, 23.128], [6.753, 1.627, 18.324], [9.662, 6.872, 21.537], [4.466, 8.623, 23.5], [5.452, 1.669, 19.915], [2.023, 5.123, 23.549], [0.582, 8.632, 19.964], [5.145, 0.143, 17.632], [8.422, 6.874, 23.128], [7.276, 8.63, 23.554], [0.968, 10.245, 17.906], [4.149, 3.398, 19.481], [5.594, 6.839, 17.805], [4.414, 6.874, 21.544], [9.718, 5.121, 23.494], [4.414, 3.373, 21.545], [1.695, 3.375, 21.732], [9.718, 8.618, 23.496], [8.576, 5.376, 13.823], [8.537, 8.58, 20.156], [3.046, 5.202, 19.23], [3.07, 5.227, 16.552], [8.005, 4.069, 15.196], [0.021, 5.132, 19.891], [6.944, 6.877, 21.744], [1.37, 1.705, 17.772], [6.814, 5.0, 17.943], [9.312, 8.597, 17.905], [3.545, 8.367, 18.196], [1.85, 9.05, 14.803], [6.755, 9.009, 13.704], [4.663, 1.711, 15.935], [6.217, 4.926, 15.932], [1.74, 5.274, 17.829], [9.661, 1.727, 17.637], [4.243, 10.048, 15.191], [0.17, 1.632, 19.877], [2.919, 5.044, 13.684], [9.172, 2.608, 14.719], [3.896, 10.361, 19.398], [7.716, 3.3, 19.017], [9.293, 7.598, 15.023], [3.257, 2.707, 12.818], [4.665, 3.282, 14.399], [8.891, 1.355, 15.978], [5.199, 8.214, 13.426], [8.577, 4.564, 16.954], [7.922, 8.942, 15.081], [9.222, 10.147, 15.514], [0.404, 8.633, 16.401], [7.984, 6.438, 18.779]]}, "run_times": ["melt and quench of 2 cells with the learned potential PET-MAD, 64 runs (164 atoms): 1,965 to 5,488 s each on 4 vCPUs (AMD EPYC, Intel Xeon).", "r²SCAN relaxation, 127 runs (164 atoms): 103 to 983 s each on 16 vCPUs (AMD EPYC, Intel Xeon).", "HSE06 single point, 4 runs (164 atoms): 441 to 606 s each on 16 vCPUs (AMD EPYC)."]}